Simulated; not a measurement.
{"material": "monolayer WSSe (S side down) on 1T-TaS₂", "family": "contacts to monolayer semiconductors", "design": {"channel": "S-down-WSSe", "contact": "1T-TaS2", "face": null}, "system": "monolayer WSSe (S side down) on 1T-TaS₂", "channel": "WSSe (S side down)", "contact": "1T-TaS₂", "contact_structure": "1T", "contact_face": "(0001)", "method": "One unstrained sheet on a slab of the contact, relaxed in r²SCAN+rVV10 by our DFT code, with 0.1 eV of Gaussian smearing, from a structure that the learned potential PET-MAD had chosen and relaxed. The Fermi level and the electrostatic potential are from r²SCAN+rVV10 single points in our DFT code. The work of separation is from r²SCAN+rVV10 single points on the whole and its two parts, in our DFT code. The free sheet's HSE06 band edges, from our DFT code, with corrections for spin–orbit coupling and the k-mesh from r²SCAN+rVV10 in VASP 6.6.1 (our patched build), are placed by the electrostatic potential at the sheet's innermost atoms. The values are the cells' weighted mean. The contact's top face has distorted and its underside hasn't, so the change in the vacuum level is counted from that top face, with the sheet removed and the contact's atoms left in place. That face's work function is from a single point on each bare slab, in r²SCAN+rVV10 in our DFT code, and wasn't checked against experiment.", "check_against_measurements": {"summary": "Against published spectra of 18 monolayers on clean conductors (such as those of Bruix et al.), hole barriers were 0.20 eV off (root mean square, and 0.64 at worst), and the change from one channel to another 0.13 eV off, while three monolayer transistors' electron barriers (Xing et al. and Liu et al.) were 0.16 to 0.63 eV under the calculated ones. The change from one contact to another is much less sure: in those spectra it was 0.23 eV off, no better than predicting no change (0.20), and in devices, mostly of thicker flakes that were calculated as one sheet, it was 0.34 eV off against 0.42, a gain that rests on one laboratory's series, with only 5 of 14 large calculated changes measured at half their size or more. One more measured contact gave no result, as its relaxation didn't settle. A later comparison, with one spectrum each of MoSSe, WSSe, PtTe₂, phosphorene, arsenene and PbI₂ (such as that of Sakano et al.), was worse: their hole barriers were 0.38 eV off (0.73 for phosphorene), and a change of channel 0.41 eV, against 0.73 for predicting none. Beyond those, only the dichalcogenides of Mo and W, PtSe₂, InSe and GaSe were compared. The other properties, the metallic compounds and most of the other contacts weren't.", "properties": {"electron barrier": {"bar": "missed, with an error of 0.23 eV in a change of contact in spectra, against 0.20 for predicting no change, though it met the bar in devices and, over all the spectra, for a change of channel", "least_change_taken_as_resolved": "0.45 eV"}, "hole barrier": {"bar": "missed, with an error of 0.23 eV in a change of contact in spectra, against 0.20 for predicting no change, though it met the bar in devices and, over all the spectra, for a change of channel", "least_change_taken_as_resolved": "0.45 eV"}}, "failed": {"a barrier's change between two contacts, against spectra": "an error in a change of 0.23 eV, against a bar of 0.40 and 0.20 for predicting no change, though it beat that against devices"}}, "limits": "This is an ideal, clean and static contact to an undoped sheet, unlike a metal that is evaporated straight onto one. The free sheet's edges are moved rigidly, which leaves out the contact's screening of the gap and the mixing of their states. Barriers read from transistors can be far lower. Only pure Fe, Co and Ni have spin, and no charge density wave is looked for, though a contact's free top layer can relax into one. The sheet can shift one thin slab's work function by up to about 0.3 eV.", "notes": ["its edges are moved with the potential at its middle, so once carriers enter a band that lies on one side, the barriers can be off by about 0.3 eV"], "definitions": "The electron barrier is the sheet's conduction edge less the Fermi level, and the hole barrier the Fermi level less its valence edge. The spacing is between the two facing planes of atoms. The work of separation parts the two without letting either relax.", "free_sheet": {"structure": "Janus 2H", "lattice_A": [3.233, 3.233], "ionisation_energy_eV": 5.964, "electron_affinity_eV": 4.034}, "values": {"electron_barrier_eV": 1.142, "hole_barrier_eV": 0.788, "work_function_of_slab_underside_eV": 5.187, "work_function_of_bare_top_face_eV": 5.313, "vacuum_level_change_on_adding_sheet_eV": -0.846, "rigid_work_of_separation_J_per_m2": 0.309, "spacing_between_outer_planes_A": 3.244}, "cells": [{"contact_thickness": "2 layers", "contact_strains": [-0.0002, -0.0002], "area_A2": 117.67, "weight": 1, "values": {"electron_barrier_eV": 1.142, "hole_barrier_eV": 0.788, "work_function_of_slab_underside_eV": 5.187, "work_function_of_bare_top_face_eV": 5.313, "vacuum_level_change_on_adding_sheet_eV": -0.846, "rigid_work_of_separation_J_per_m2": 0.309, "spacing_between_outer_planes_A": 3.244}, "largest_force_eV_per_A": 0.017, "structure_from_learned_potential": {"cell_A": [[-3.233, 11.199, 0.0], [-8.082, -8.4, 0.0], [0.0, 0.0, 29.832]], "symbols": ["W", "S", "Se", "W", "S", "Se", "W", "S", "Se", "W", "S", "Se", "W", "S", "Se", "W", "S", "Se", "W", "S", "Se", "W", "S", "Se", "W", "S", "Se", "W", "S", "Se", "W", "S", "Se", "W", "S", "Se", "W", "S", "Se", "S", "S", "S", "S", "S", "S", "S", "S", "S", "S", "S", "S", "Ta", "Ta", "Ta", "Ta", "Ta", "Ta", "Ta", "Ta", "Ta", "Ta", "Ta", "Ta", "S", "S", "S", "S", "S", "S", "S", "S", "S", "S", "S", "S", "S", "S", "S", "S", "S", "S", "S", "S", "S", "S", "S", "S", "Ta", "Ta", "Ta", "Ta", "Ta", "Ta", "Ta", "Ta", "Ta", "Ta", "Ta", "Ta", "S", "S", "S", "S", "S", "S", "S", "S", "S", "S", "S", "S"], "positions_A": [[-13.685, -0.475, 21.134], [-13.678, 1.389, 19.603], [-13.683, 1.394, 22.829], [-15.299, 2.327, 21.131], [-15.3, 4.191, 19.6], [-15.302, 4.193, 22.827], [-16.921, 5.124, 21.13], [-16.925, 6.988, 19.605], [-16.921, 6.99, 22.83], [-12.069, 2.327, 21.13], [-12.069, 4.195, 19.6], [-12.071, 4.194, 22.827], [-13.687, 5.126, 21.128], [-13.687, 6.991, 19.6], [-13.687, 6.992, 22.827], [-15.306, 7.922, 21.132], [-15.302, 9.785, 19.606], [-15.301, 9.791, 22.829], [-10.457, 5.13, 21.132], [-10.452, 7.0, 19.604], [-10.455, 6.996, 22.829], [-12.072, 7.928, 21.13], [-12.067, 9.792, 19.601], [-12.069, 9.794, 22.827], [-13.686, 10.725, 21.129], [-13.685, 12.591, 19.601], [-13.686, 12.592, 22.827], [-7.224, 5.126, 21.134], [-7.219, 6.992, 19.611], [-7.22, 6.994, 22.832], [-8.837, 7.929, 21.134], [-8.829, 9.794, 19.605], [-8.836, 9.796, 22.829], [-10.453, 10.727, 21.129], [-10.454, 12.592, 19.601], [-10.455, 12.593, 22.827], [-12.072, 13.526, 21.129], [-12.074, 15.396, 19.606], [-12.074, 15.392, 22.829], [-0.019, -0.02, 16.236], [-1.57, 5.591, 16.249], [-2.408, 2.343, 16.378], [-3.296, -0.876, 16.228], [-4.027, -4.198, 16.116], [-4.053, 7.988, 16.234], [-4.746, 4.71, 16.242], [-5.648, 1.438, 16.23], [-6.488, -1.915, 16.229], [-7.265, -5.225, 16.24], [-8.006, 3.729, 16.23], [-8.879, 0.464, 16.322], [-1.959, 0.61, 14.731], [-3.321, 6.23, 14.745], [-4.142, 2.823, 14.728], [-5.338, -0.404, 14.743], [-6.087, -3.828, 14.718], [-5.911, 8.586, 14.719], [-6.542, 5.041, 14.723], [-7.6, 1.79, 14.714], [-8.385, -1.318, 14.712], [-9.21, -4.774, 14.734], [-9.893, 3.975, 14.751], [-10.673, 0.913, 14.713], [-4.576, 9.854, 13.22], [-2.924, 4.268, 13.217], [-3.823, 0.928, 13.225], [-4.626, -2.329, 13.288], [-8.58, 5.549, 13.292], [-5.342, 6.585, 13.285], [-6.139, 3.253, 13.221], [-7.034, 0.008, 13.115], [-7.836, -3.29, 13.207], [-8.565, -6.574, 13.233], [-9.403, 2.303, 13.117], [-10.205, -0.897, 13.11], [0.0, 0.0, 10.03], [-1.616, 5.6, 10.03], [-2.425, 2.333, 10.03], [-3.233, -0.933, 10.03], [-4.041, -4.2, 10.03], [-4.041, 7.933, 10.03], [-4.85, 4.666, 10.03], [-5.658, 1.4, 10.03], [-6.466, -1.867, 10.03], [-7.274, -5.133, 10.03], [-8.082, 3.733, 10.03], [-8.891, 0.467, 10.03], [-1.886, 0.467, 8.52], [-3.502, 6.066, 8.52], [-4.311, 2.8, 8.52], [-5.119, -0.467, 8.52], [-5.927, -3.733, 8.52], [-5.927, 8.4, 8.52], [-6.735, 5.133, 8.52], [-7.544, 1.867, 8.52], [-8.352, -1.4, 8.52], [-9.16, -4.666, 8.52], [-9.968, 4.2, 8.52], [-10.777, 0.933, 8.52], [-4.58, 9.8, 7.0], [-2.964, 4.2, 7.0], [-3.772, 0.933, 7.0], [-4.58, -2.333, 7.0], [-8.621, 5.6, 7.0], [-5.388, 6.533, 7.0], [-6.197, 3.266, 7.0], [-7.005, 0.0, 7.0], [-7.813, -3.266, 7.0], [-8.621, -6.533, 7.0], [-9.43, 2.333, 7.0], [-10.238, -0.933, 7.0]]}, "structure_after_dft": {"cell_A": [[-3.233, 11.199, 0.0], [-8.082, -8.4, 0.0], [0.0, 0.0, 29.832]], "symbols": ["W", "S", "Se", "W", "S", "Se", "W", "S", "Se", "W", "S", "Se", "W", "S", "Se", "W", "S", "Se", "W", "S", "Se", "W", "S", "Se", "W", "S", "Se", "W", "S", "Se", "W", "S", "Se", "W", "S", "Se", "W", "S", "Se", "S", "S", "S", "S", "S", "S", "S", "S", "S", "S", "S", "S", "Ta", "Ta", "Ta", "Ta", "Ta", "Ta", "Ta", "Ta", "Ta", "Ta", "Ta", "Ta", "S", "S", "S", "S", "S", "S", "S", "S", "S", "S", "S", "S", "S", "S", "S", "S", "S", "S", "S", "S", "S", "S", "S", "S", "Ta", "Ta", "Ta", "Ta", "Ta", "Ta", "Ta", "Ta", "Ta", "Ta", "Ta", "Ta", "S", "S", "S", "S", "S", "S", "S", "S", "S", "S", "S", "S"], "positions_A": [[-13.676, -0.486, 20.995], [-13.67, 1.378, 19.462], [-13.672, 1.385, 22.688], [-15.288, 2.318, 20.989], [-15.293, 4.182, 19.454], [-15.293, 4.184, 22.686], [-16.913, 5.113, 20.988], [-16.922, 6.979, 19.467], [-16.916, 6.978, 22.691], [-12.059, 2.319, 20.986], [-12.062, 4.189, 19.454], [-12.063, 4.185, 22.685], [-13.679, 5.117, 20.986], [-13.683, 6.984, 19.459], [-13.679, 6.981, 22.688], [-15.298, 7.91, 20.993], [-15.298, 9.771, 19.466], [-15.291, 9.78, 22.689], [-10.45, 5.124, 20.99], [-10.446, 6.997, 19.465], [-10.448, 6.989, 22.69], [-12.065, 7.921, 20.99], [-12.059, 9.784, 19.456], [-12.061, 9.788, 22.684], [-13.678, 10.715, 20.984], [-13.68, 12.582, 19.452], [-13.677, 12.583, 22.682], [-7.218, 5.117, 20.996], [-7.212, 6.984, 19.473], [-7.212, 6.985, 22.695], [-8.828, 7.922, 20.996], [-8.818, 9.787, 19.464], [-8.827, 9.79, 22.688], [-10.444, 10.719, 20.985], [-10.446, 12.585, 19.452], [-10.449, 12.584, 22.683], [-12.064, 13.518, 20.983], [-12.07, 15.393, 19.463], [-12.069, 15.382, 22.688], [-0.006, -0.04, 16.168], [-1.577, 5.616, 16.322], [-2.362, 2.381, 16.346], [-3.232, -0.902, 16.161], [-4.029, -4.197, 16.047], [-3.993, 7.939, 16.241], [-4.761, 4.702, 16.232], [-5.641, 1.445, 16.153], [-6.474, -1.869, 16.2], [-7.27, -5.188, 16.208], [-8.036, 3.713, 16.175], [-8.855, 0.423, 16.346], [-1.936, 0.676, 14.72], [-3.357, 6.113, 14.702], [-4.101, 2.885, 14.691], [-5.197, -0.415, 14.701], [-6.121, -3.746, 14.69], [-5.764, 8.472, 14.684], [-6.574, 5.026, 14.685], [-7.676, 1.722, 14.717], [-8.447, -1.414, 14.7], [-9.206, -4.577, 14.718], [-9.957, 4.08, 14.694], [-10.624, 0.831, 14.694], [-4.532, 9.87, 13.225], [-2.943, 4.253, 13.103], [-3.788, 0.945, 13.179], [-4.57, -2.336, 13.275], [-8.587, 5.588, 13.259], [-5.339, 6.547, 13.208], [-6.162, 3.205, 13.231], [-7.03, -0.024, 13.156], [-7.85, -3.247, 13.116], [-8.601, -6.494, 13.206], [-9.427, 2.325, 13.11], [-10.238, -0.935, 13.069], [0.0, 0.0, 10.234], [-1.616, 5.6, 10.234], [-2.425, 2.333, 10.234], [-3.233, -0.933, 10.234], [-4.041, -4.2, 10.234], [-4.041, 7.933, 10.234], [-4.85, 4.666, 10.234], [-5.658, 1.4, 10.234], [-6.466, -1.867, 10.234], [-7.274, -5.133, 10.234], [-8.082, 3.733, 10.234], [-8.891, 0.467, 10.234], [-1.886, 0.467, 8.717], [-3.502, 6.066, 8.717], [-4.311, 2.8, 8.717], [-5.119, -0.467, 8.717], [-5.927, -3.733, 8.717], [-5.927, 8.4, 8.717], [-6.735, 5.133, 8.717], [-7.544, 1.867, 8.717], [-8.352, -1.4, 8.717], [-9.16, -4.666, 8.717], [-9.968, 4.2, 8.717], [-10.777, 0.933, 8.717], [-4.58, 9.8, 7.195], [-2.964, 4.2, 7.195], [-3.772, 0.933, 7.195], [-4.58, -2.333, 7.195], [-8.621, 5.6, 7.195], [-5.388, 6.533, 7.195], [-6.197, 3.266, 7.195], [-7.005, 0.0, 7.195], [-7.813, -3.266, 7.195], [-8.621, -6.533, 7.195], [-9.43, 2.333, 7.195], [-10.238, -0.933, 7.195]]}}], "notes_on_the_results": {"notes": ["the contact's top layer has distorted, by up to 0.22 Å, as in a charge density wave that fits this cell or by the sheet's pull, while the slab's bottom was held flat, so the barriers include any change that this makes in the contact", "the sheet is polar, so its ionisation energy and affinity are those of the side that faces the contact; on the free sheet's far side the vacuum level differs from that side's by −0.71 eV, in r²SCAN+rVV10"]}, "run_times": ["starting structure from the learned potential PET-MAD (111 atoms): 87 s on 16 vCPUs (AMD EPYC).", "r²SCAN+rVV10 relaxation in our DFT code (111 atoms): 1,193 s on 60 vCPUs (AMD EPYC).", "r²SCAN+rVV10 single point in our DFT code (111 atoms): 91 s on 60 vCPUs (AMD EPYC).", "r²SCAN+rVV10 single points on the whole and its two parts in our DFT code (111 atoms): 194 s on 60 vCPUs (Intel Xeon).", "single point in r²SCAN+rVV10, in our DFT code (72 atoms): 195 s on 16 vCPUs (Intel Xeon)."]}